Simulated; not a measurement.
{"formula": "Cs2RbZrCl6", "space_group": "R-3m", "property": "effective masses", "method": {"name": "r²SCAN+rVV10 without spin–orbit coupling or phonons, as the bare bands' conductivity masses, averaged over each edge's carriers at 300 K", "program": "The DFT code and BoltzTraP2 26.3.1", "known_error": "We have no test on magnets or on bands as narrow as its holes', whose masses depend strongly on the functional, and whose real carriers often hop as small polarons."}, "notes": ["A carrier's mass is the harmonic mean over directions.", "The distance to the next band is the least at one k-point, among the states within 0.1 eV of the edge.", "A density-of-states mass is that of one band with both spins which would hold as many carriers.", "The moments are held in their order, which a real crystal may have lost at 300 K. Another order, even of nearly the same energy, can halve or double a heavy mass.", "Coordinates of k are in the reciprocal axes of the conventional cell.", "The remaining notes are on the crystal's structure and ground state.", "Without a U, the gap in r²SCAN+rVV10 of a compound with moments on an open d shell can be several times too narrow.", "r²SCAN+rVV10 can choose the wrong magnetic order, or give one to a crystal that really has none."], "caution": "Some of these results are doubtful; see the notes after them.", "structure": {"cell": {"a": 8.022, "c": 18.589}, "sites": [["Cs", "6c", 0, 0, 0.2553], ["Rb", "3a", 0, 0, 0], ["Zr", "3b", 0, 0, 0.5], ["Cl", "18h", 0.1513, 0.8487, 0.5763]], "relaxed_in": "r²SCAN+rVV10", "starting_structure": "a calculated one from the Open Quantum Materials Database"}, "values": {"electron_mass_mₑ": 2.6, "electron_masses_by_direction_mₑ": {"in the ab plane": 2.8, "along c": 2.4}, "electron_density_of_states_mass_mₑ": 2.4, "effective_density_of_conduction_states_at_300_K_per_cm3": 9.6e+19, "conduction_bottom_at": "Γ", "distance_to_the_next_conduction_band_of_its_spin_eV": 0.0, "distance_to_the_conduction_bottom_of_the_other_spin_eV": 0.37, "hole_mass_mₑ": 11, "hole_masses_by_direction_mₑ": {"in the ab plane": 8.7, "along c": 23}, "hole_density_of_states_mass_mₑ": 11, "effective_density_of_valence_states_at_300_K_per_cm3": 8.8e+20, "valence_top_at": "near k = (0.29, 0.43, 0.43)", "distance_to_the_next_valence_band_of_its_spin_eV": "over 3", "distance_to_the_valence_top_of_the_other_spin_eV": "over 3"}, "ground_state": {"method": "r²SCAN+rVV10", "program": "dft", "energy_above_hull_meV_per_atom": 65, "magnetic_order": "ferromagnetic", "kind_of_order_is_decided_in_this_method": false}, "notes_on_the_results": {"notes": ["Two bands of one spin meet at the conduction bottom, to within 5 meV.", "Holes, whose edge lies at a point near k = (0.29, 0.43, 0.43): 8.73 mₑ in the ab plane and 22.6 along c, with a harmonic mean of 11.0. Their density-of-states mass, that of one band with both spins which would hold as many carriers as all their valleys do, is 10.7 mₑ. At the edge's own wavevector, the next band of its spin lies 4.36 eV lower. Among the states within 0.1 eV of the edge, that vertical distance falls to about 4.13 eV. The other spin's edge lies about 4.21 eV lower.", "The gap of these bands, 0.47 eV, is well under HSE06's, 1.50, so their edges may be other states than the real ones, or have other shapes.", "The remaining notes are on the crystal's structure and ground state.", "The crystal's relaxation began in space group Fm-3m with 10 atoms in the primitive cell, and didn't keep that symmetry.", "The magnetic order is undecided, since the lowest states are too close to rank with confidence. The spins lie 7.7 Å or more apart and hardly couple, so they would be paramagnetic at all but the lowest temperatures."]}, "run_times": {"this_property": ["r²SCAN+rVV10 single point with band energies, 5 runs (10 atoms, 5×5×5 k-mesh, spin-polarised): from 5 s (bands at 1 k-point) to 16 s (bands at 320 k-points) on 16 vCPUs (AMD EPYC), summing to 52 s.", "BoltzTraP2, band interpolation and Boltzmann transport (10 atoms, 5 bands, 131 irreducible k-points): 4 s on 4 vCPUs (Intel Xeon).", "Together these used 14 vCPU-minutes."]}}